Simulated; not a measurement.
{"formula": "La2Pt4Ga3Sb", "space_group": "P-4m2", "property": "electric field gradients and quadrupole couplings", "method": {"name": "r²SCAN", "program": "dft", "known_error": "These runs use's own PAW data, which differ from the ground state's."}, "notes": ["The gradients are for atoms at rest. Vzz is the tensor's principal value of largest size. A coupling is the size of eQVzz/h, for the isotope's tabulated quadrupole moment Q (Stone, IAEA, INDC(NDS)-0833, 2021). A site's number counts its element's sites in the structure's order.", "Spin–orbit coupling is left out, which can move the gradients at and beside Pt and Sb. In our tests it moved some heavy elements' by next to nothing, and Bi's in Bi₂Se₃ by over half."], "caution": "Some of these results are doubtful; see the notes after them.", "structure": {"cell": {"a": 4.467, "c": 10.202}, "sites": [["La", "2g", 0, 0.5, 0.2426], ["Pt", "1a", 0, 0, 0], ["Pt", "1b", 0.5, 0.5, 0], ["Pt", "2g", 0, 0.5, 0.636], ["Ga", "1c", 0.5, 0.5, 0.5], ["Ga", "2g", 0, 0.5, 0.88], ["Sb", "1d", 0, 0, 0.5]], "relaxed_in": "r²SCAN", "starting_structure": "a calculated one from the Alexandria database"}, "values": {"sites": {"La": {"Vzz_1e21_V_per_m2": 5.12, "asymmetry": 0.65, "isotope": "139La", "quadrupole_coupling_size_MHz": 25.5, "highest_NQR_line_MHz": 5.21}, "Pt1": {"Vzz_1e21_V_per_m2": 13.1, "asymmetry": 0.0, "Vzz_axis": "along c"}, "Pt2": {"Vzz_1e21_V_per_m2": 13.7, "asymmetry": 0.0, "Vzz_axis": "along c"}, "Pt3": {"Vzz_1e21_V_per_m2": 6.94, "asymmetry": 0.82, "Vzz_axis": "at right angles to c"}, "Ga1": {"Vzz_1e21_V_per_m2": -6.43, "asymmetry": 0.0, "isotope": "69Ga", "quadrupole_coupling_size_MHz": 26.6, "highest_NQR_line_MHz": 13.3}, "Ga2": {"Vzz_1e21_V_per_m2": -3.52, "asymmetry": 0.01, "isotope": "69Ga", "quadrupole_coupling_size_MHz": 14.6, "highest_NQR_line_MHz": 7.28}, "Sb": {"Vzz_1e21_V_per_m2": -11.5, "asymmetry": 0.0, "isotope": "121Sb", "quadrupole_coupling_size_MHz": 151, "highest_NQR_line_MHz": 45.3}}}, "ground_state": {"method": "r²SCAN", "program": "dft", "energy_above_hull_meV_per_atom": 33, "magnetic_order": "none"}, "notes_on_the_results": {"notes": ["By Löwdin's projections in the DFT code, Pt1's d orbitals hold 9.03 electrons, and dxy + dx²−y² − (dxz + dyz)/2 − dz² is −0.04, with z along the axis of Vzz; Pt2's d orbitals hold 9.03 electrons, and dxy + dx²−y² − (dxz + dyz)/2 − dz² is −0.04, with z along the axis of Vzz; Pt3's d orbitals hold 9.01 electrons, and dxy + dx²−y² − (dxz + dyz)/2 − dz² is +0.02, with z along the axis of Vzz. These counts move charge from anions to cations, so they compare only between sites with like neighbours, and to about 0.03 electron. A positive imbalance makes Vzz more positive, but uneven p orbitals, which aren't counted, often outweigh it.", "The gradient at Pt1, Pt2 and Pt3 is what is left of large parts that cancel.", "At La, Ga1, Ga2 and Sb, a coarser mesh of k-points may change the gradient by up to a quarter, or by 0.04 × 10²¹ V/m² where it is small.", "We haven't compared a gradient at Pt1, Pt2 and Pt3 with measurement, so the known error doesn't cover it.", "Where the asymmetry is near 1, Vzz's sign and axis say little."]}, "run_times": {"this_property": ["r²SCAN single point with electric field gradients (10 atoms, 1,960 k-points): 98 s on 4 vCPUs (Intel Xeon).", "r²SCAN single point with electric field gradients on a coarser k-mesh as a check (10 atoms, 968 k-points): 91 s on 4 vCPUs (Intel Xeon).", "r²SCAN single point (10 atoms, 432 k-points): 54 s on 4 vCPUs (AMD EPYC).", "Together these used 16 vCPU-minutes."]}}